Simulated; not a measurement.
{"material": "amorphous SiO₂/largely crystalline HfO₂ with an oxide layer of 50% Sn and 50% Zr", "family": "dipole layers between amorphous silica and largely crystalline hafnia", "design": {"dopant": "Zr", "codopant": "Sn", "share": 50}, "added_cations_1e14_per_cm2": {"Sn": 3.63, "Zr": 3.63}, "method": "Learned potentials made this structure. NEP89 quenched the two films, and PET-MAD relaxed them, and then, with every mass set to 25 u, melted the middle of the stack at 5000 K, held it at 3200 K for 4.5 ps, cooled it to 1400 K in 9 ps and then to 100 K, and relaxed it. r²SCAN at 500 eV (PAW, Γ point, dipole correction) then relaxed it for up to 12 steps, towards 0.12 eV/Å. Atoms tagged 0 stayed where the potentials put them, and those tagged 2 moved as one body. The undoped stacks' and crystalline oxides' values were calculated beforehand in the DFT code, with the same PAW files. A threshold shift is the vacuum step of a blank, which is the same stack with a layer of HfO₂, less this stack's.", "check_against_measurements": "This method missed its check: for six elements, differences between mean shifts were 0.32 V off, where 0.25 was allowed and predicting no change gives 0.44. That supports a large change's direction, and not its size. The other quantities are unchecked. No measured shift was compared for Sn. No measured shift was compared for Zr.", "limits": "There is no silicon channel, gate metal or fixed charge, and the layer was put at the interface by hand. The potentials have no explicit long-range electrostatics. PET-MAD's energies favour large dipoles more than r²SCAN's do, so it probably exaggerates differences between layers. The slab's free faces can set its gap. The melt's height is fixed by an assumed volume for each oxide, which the added thickness mostly repeats.", "note": "This is one small glass. Its step scatters from glass to glass by 0.6 to 1.2 V, depending on the layer, so only the mean of many is a prediction. A state's shares are as the DFT code divides it among the atoms, and another division would give other shares.", "zero_of_the_shifts": "The blank only adds HfO₂ to HfO₂, which should shift nothing, yet its vacuum step lies 0.26 ± 0.05 V from that of the stack with no layer, for an unknown cause. So the zero of these shifts is unsure by about that much, and those from the blank were mostly more negative than the measured ones. This layer's mean shift is negative from the blank and positive from the stack with no layer, so the calculation doesn't show which way it moves a threshold.", "threshold_shift_of_all_cells_V": {"mean": -0.092, "standard_error": 0.066, "cells": 121, "mean_from_the_stack_with_no_layer": 0.193}, "r2SCAN": {"vacuum_step_hafnia_less_silica_eV": -1.096, "slab_gap_eV": 3.086, "highest_filled_state_shares": {"O": 0.95, "Si": 0.0, "Hf": 0.05, "Zr": 0.0, "Sn": 0.0}, "lowest_empty_state_shares": {"O": 0.54, "Si": 0.01, "Hf": 0.04, "Zr": 0.08, "Sn": 0.32}, "threshold_shift_V": -0.199, "largest_force_left_eV_per_angstrom": 0.114, "dopants": {"Sn": {"effective_coordination_number": 5.14, "oxygen_bond_angstrom": 2.049, "share_of_its_oxygens_on_Si": 0.32, "share_of_its_oxygens_on_Hf": 0.58}, "Zr": {"effective_coordination_number": 5.64, "oxygen_bond_angstrom": 2.104, "share_of_its_oxygens_on_Si": 0.33, "share_of_its_oxygens_on_Hf": 0.57}}, "Si_O_Si_bridges": 41, "oxygens_on_one_Si": 14, "O_O_bonds": 0}, "structure_from_the_learned_potentials": {"cell_angstrom": [10.5, 10.5, 29.0], "elements": "O O Si O O O O Si O O O Si O O O Si O Si Si O O O O O O O Si O Si Si O O O Si O O Si O Si O Si O O O O Si O O Si O Si O O O O Si O O Si O O Si Si O O Si Si O Si Si O O O O Hf O O O O O O O O O Hf Hf O Hf Hf O O Hf O Hf O O O Hf O Hf Hf O O O O O O Hf Hf O O O Hf Hf O O Hf O Hf O O Hf O O O Hf O O O O Hf Hf O Hf O O O Hf O O O O Hf Hf O O O Zr O Sn O O Zr Zr O O Sn O O Sn Sn O O O O O Zr O", "tags": "100010011000011001001011001001101010111110011001111100111000010011110011221211122212221211122112112121212221221112121211222212211112221121112121111111111111111111111111", "positions_angstrom": [[6.395, 9.371, 9.724], [10.329, 9.98, 5.362], [3.38, 1.358, 6.065], [6.757, 5.049, 8.259], [9.722, 0.895, 10.298], [6.169, 8.656, 5.562], [4.841, 9.188, 7.744], [3.523, 2.961, 14.961], [1.363, 0.805, 11.883], [3.032, 5.545, 5.137], [8.821, 7.913, 5.438], [7.364, 7.682, 6.105], [7.902, 3.769, 6.29], [7.831, 7.254, 10.218], [2.611, 2.589, 9.873], [0.332, 0.782, 6.18], [10.494, 8.426, 7.47], [3.947, 2.17, 9.089], [10.331, 9.633, 8.559], [9.469, 2.91, 8.286], [8.148, 2.858, 10.814], [4.723, 3.605, 8.886], [4.557, 6.233, 9.411], [4.672, 0.821, 9.69], [10.488, 4.592, 6.582], [1.016, 7.548, 5.171], [9.439, 2.428, 9.894], [3.54, 8.05, 5.799], [9.413, 3.357, 6.725], [4.16, 7.275, 10.644], [6.497, 6.586, 15.531], [0.295, 0.471, 7.784], [2.075, 4.103, 11.884], [10.304, 8.426, 5.84], [2.985, 6.667, 11.518], [1.853, 0.997, 5.745], [0.226, 10.404, 11.194], [2.41, 1.865, 14.386], [6.611, 2.553, 14.943], [9.312, 6.078, 14.795], [1.634, 3.787, 10.347], [9.912, 2.078, 5.858], [6.963, 6.157, 5.802], [6.358, 5.061, 10.788], [1.229, 4.809, 9.159], [3.625, 4.202, 5.903], [1.872, 6.428, 7.302], [5.007, 2.39, 14.782], [7.615, 8.476, 9.165], [3.854, 8.767, 10.08], [5.565, 4.938, 9.354], [0.183, 3.144, 10.692], [3.558, 1.579, 7.672], [3.666, 2.724, 5.213], [0.501, 4.074, 14.193], [4.89, 9.737, 9.284], [3.431, 4.407, 14.302], [4.324, 0.111, 5.598], [2.386, 6.914, 5.819], [5.187, 4.408, 6.27], [7.48, 7.823, 7.705], [10.089, 5.263, 13.567], [4.714, 9.126, 6.143], [2.556, 3.998, 7.126], [0.694, 9.442, 9.937], [6.895, 6.521, 11.325], [8.423, 3.066, 12.438], [7.163, 2.899, 13.444], [6.7, 4.818, 6.648], [1.29, 4.928, 7.538], [3.069, 2.716, 16.528], [8.787, 9.535, 8.988], [6.377, 5.787, 23.799], [1.126, 8.541, 22.038], [6.427, 3.273, 18.577], [1.118, 5.813, 21.847], [5.529, 7.439, 11.561], [4.537, 9.765, 18.184], [2.823, 7.194, 19.98], [4.63, 8.543, 22.027], [4.629, 0.568, 21.842], [6.377, 0.537, 23.794], [8.217, 2.227, 18.254], [2.874, 5.788, 23.793], [9.879, 9.661, 22.336], [8.125, 1.824, 23.431], [2.906, 4.663, 20.216], [8.125, 7.073, 23.429], [1.099, 0.819, 19.72], [2.849, 9.942, 20.209], [1.162, 9.955, 18.149], [4.626, 1.826, 23.425], [4.625, 3.291, 22.036], [4.806, 0.604, 19.717], [2.997, 1.857, 19.587], [9.876, 8.226, 23.863], [6.331, 4.665, 20.217], [8.13, 0.771, 19.744], [6.374, 8.228, 23.85], [4.622, 6.006, 19.665], [4.626, 7.078, 23.42], [6.253, 7.135, 19.604], [6.374, 2.978, 23.86], [5.474, 9.104, 15.57], [1.122, 3.288, 22.035], [9.874, 5.784, 23.799], [8.132, 8.538, 22.038], [7.938, 5.542, 16.35], [9.872, 4.408, 22.329], [9.873, 2.976, 23.856], [2.132, 6.665, 15.273], [9.852, 4.707, 20.119], [7.975, 6.203, 19.712], [2.873, 4.409, 22.329], [9.828, 9.929, 20.028], [2.88, 8.227, 23.85], [9.722, 8.638, 18.289], [9.88, 0.535, 23.808], [6.345, 7.752, 14.008], [8.472, 7.104, 17.721], [2.874, 2.977, 23.856], [2.879, 9.66, 22.325], [8.132, 0.562, 21.85], [4.628, 5.813, 21.843], [8.056, 9.964, 17.97], [1.125, 1.824, 23.428], [2.881, 0.536, 23.792], [9.557, 2.026, 12.939], [0.954, 2.044, 17.901], [6.462, 10.008, 20.22], [2.853, 3.462, 18.438], [6.376, 4.409, 22.33], [8.123, 3.284, 22.036], [1.123, 7.075, 23.427], [6.389, 2.014, 20.122], [9.03, 4.581, 12.552], [8.124, 5.812, 21.847], [1.071, 6.073, 19.773], [5.521, 1.501, 17.852], [4.251, 7.233, 13.983], [1.122, 0.566, 21.847], [9.972, 1.973, 20.018], [6.383, 9.66, 22.325], [6.338, 10.391, 16.876], [10.027, 9.513, 12.381], [7.097, 1.132, 15.552], [3.904, 7.139, 17.672], [3.803, 7.938, 15.828], [0.138, 0.535, 15.148], [2.592, 5.914, 13.302], [0.64, 6.352, 12.995], [7.454, 6.596, 12.809], [1.002, 2.479, 12.946], [1.698, 0.823, 16.25], [10.189, 8.434, 16.012], [2.68, 9.579, 16.091], [2.825, 8.678, 18.589], [7.876, 4.728, 18.278], [0.997, 7.338, 18.002], [9.669, 9.501, 14.325], [0.404, 6.501, 16.182], [9.912, 4.854, 16.828], [1.265, 4.635, 18.36], [7.797, 9.083, 14.289], [9.793, 7.29, 19.881], [4.663, 4.401, 18.261], [9.868, 3.468, 18.475], [6.989, 3.736, 16.021]]}, "structure_after_r2SCAN": {"cell_angstrom": [10.5, 10.5, 29.0], "elements": "O O Si O O O O Si O O O Si O O O Si O Si Si O O O O O O O Si O Si Si O O O Si O O Si O Si O Si O O O O Si O O Si O Si O O O O Si O O Si O O Si Si O O Si Si O Si Si O O O O Hf O O O O O O O O O Hf Hf O Hf Hf O O Hf O Hf O O O Hf O Hf Hf O O O O O O Hf Hf O O O Hf Hf O O Hf O Hf O O Hf O O O Hf O O O O Hf Hf O Hf O O O Hf O O O O Hf Hf O O O Zr O Sn O O Zr Zr O O Sn O O Sn Sn O O O O O Zr O", "tags": "100010011000011001001011001001101010111110011001111100111000010011110011221211122212221211122112112121212221221112121211222212211112221121112121111111111111111111111111", "positions_angstrom": [[6.376, 9.402, 9.701], [10.329, 9.98, 5.362], [3.38, 1.358, 6.065], [6.757, 5.049, 8.259], [9.606, 0.94, 10.218], [6.169, 8.656, 5.562], [4.841, 9.188, 7.744], [3.225, 3.272, 14.757], [1.149, 0.918, 11.892], [3.032, 5.545, 5.137], [8.821, 7.913, 5.438], [7.364, 7.682, 6.105], [7.902, 3.769, 6.29], [7.739, 7.248, 10.25], [2.563, 2.616, 9.87], [0.332, 0.782, 6.18], [10.494, 8.426, 7.47], [3.908, 2.194, 9.092], [10.331, 9.633, 8.559], [9.469, 2.91, 8.286], [7.966, 2.954, 10.544], [4.723, 3.605, 8.886], [4.556, 6.291, 9.24], [4.659, 0.857, 9.694], [10.488, 4.592, 6.582], [1.016, 7.548, 5.171], [9.348, 2.467, 9.842], [3.54, 8.05, 5.799], [9.413, 3.357, 6.725], [4.043, 7.306, 10.446], [6.002, 7.115, 15.306], [0.295, 0.471, 7.784], [1.942, 4.139, 11.892], [10.304, 8.426, 5.84], [2.85, 6.611, 11.213], [1.853, 0.997, 5.745], [0.108, 10.475, 11.124], [2.167, 2.156, 14.169], [6.298, 2.903, 14.559], [9.056, 6.478, 14.382], [1.559, 3.791, 10.358], [9.912, 2.078, 5.858], [6.963, 6.157, 5.802], [6.205, 5.096, 10.785], [1.178, 4.791, 9.145], [3.625, 4.202, 5.903], [1.872, 6.428, 7.302], [4.694, 2.717, 14.51], [7.588, 8.465, 9.174], [3.764, 8.833, 9.986], [5.524, 4.963, 9.303], [0.066, 3.183, 10.699], [3.558, 1.579, 7.672], [3.666, 2.724, 5.213], [0.07, 4.255, 14.002], [4.871, 9.782, 9.259], [3.093, 4.789, 14.298], [4.324, 0.111, 5.598], [2.386, 6.914, 5.819], [5.187, 4.408, 6.27], [7.48, 7.823, 7.705], [9.787, 5.471, 13.267], [4.714, 9.126, 6.143], [2.556, 3.998, 7.126], [0.702, 9.516, 9.932], [6.74, 6.546, 11.321], [8.073, 3.24, 12.16], [6.711, 3.134, 13.003], [6.7, 4.818, 6.648], [1.29, 4.928, 7.538], [2.773, 2.95, 16.305], [8.803, 9.476, 9.031], [5.957, 6.331, 23.365], [0.706, 9.085, 21.604], [6.002, 3.768, 18.176], [0.698, 6.357, 21.413], [5.375, 7.51, 11.417], [4.174, 10.22, 17.788], [2.395, 7.728, 19.549], [4.21, 9.087, 21.592], [4.209, 1.112, 21.407], [5.957, 1.081, 23.36], [7.802, 2.75, 17.85], [2.454, 6.332, 23.358], [9.459, 10.205, 21.902], [7.705, 2.368, 22.997], [2.508, 5.195, 19.795], [7.705, 7.616, 22.994], [0.653, 1.351, 19.325], [2.43, 10.453, 19.75], [0.695, 10.495, 17.755], [4.206, 2.369, 22.991], [4.205, 3.835, 21.602], [4.387, 1.102, 19.296], [2.566, 2.37, 19.211], [9.456, 8.769, 23.429], [5.931, 5.191, 19.777], [7.702, 1.293, 19.323], [5.954, 8.772, 23.416], [4.21, 6.53, 19.222], [4.206, 7.622, 22.986], [5.844, 7.653, 19.174], [5.954, 3.522, 23.426], [5.006, 9.563, 15.126], [0.702, 3.832, 21.601], [9.454, 6.328, 23.365], [7.712, 9.082, 21.604], [7.536, 6.017, 15.884], [9.452, 4.951, 21.894], [9.453, 3.52, 23.422], [1.709, 7.102, 14.883], [9.406, 5.239, 19.671], [7.552, 6.705, 19.26], [2.453, 4.953, 21.894], [9.399, 10.463, 19.62], [2.46, 8.771, 23.415], [9.279, 9.152, 17.888], [9.46, 1.079, 23.373], [5.912, 8.131, 13.643], [8.078, 7.606, 17.292], [2.454, 3.521, 23.421], [2.459, 10.204, 21.89], [7.712, 1.106, 21.416], [4.208, 6.356, 21.409], [7.631, 10.456, 17.57], [0.705, 2.368, 22.993], [2.461, 1.08, 23.358], [9.095, 2.138, 12.77], [0.526, 2.555, 17.497], [6.044, 10.532, 19.792], [2.434, 3.972, 18.08], [5.956, 4.953, 21.896], [7.703, 3.828, 21.602], [0.703, 7.618, 22.993], [5.947, 2.54, 19.723], [8.702, 4.75, 12.282], [7.704, 6.356, 21.412], [0.647, 6.608, 19.351], [5.177, 1.946, 17.44], [3.857, 7.551, 13.619], [0.702, 1.11, 21.412], [9.544, 2.514, 19.62], [5.963, 10.204, 21.891], [5.903, 10.803, 16.485], [9.818, 9.6, 12.241], [6.822, 1.506, 15.193], [3.544, 7.553, 17.328], [3.458, 8.266, 15.468], [-0.121, 1.05, 14.7], [2.294, 6.105, 13.038], [0.386, 6.4, 12.544], [7.098, 6.693, 12.861], [0.587, 2.571, 12.908], [1.35, 1.221, 16.009], [9.728, 8.98, 15.651], [2.278, 9.885, 15.925], [2.416, 9.182, 18.123], [7.396, 5.244, 17.792], [0.599, 7.874, 17.588], [9.174, 10.079, 14.027], [-0.014, 7.051, 15.803], [9.502, 5.417, 16.497], [0.867, 5.15, 17.96], [7.353, 9.503, 13.821], [9.378, 7.814, 19.465], [4.242, 4.862, 17.838], [9.45, 3.984, 18.048], [6.716, 4.186, 15.476]]}, "run_times": ["melt and quench of 2 cells with the learned potential PET-MAD, 64 runs (168 atoms): 2,034 to 7,077 s each on 4 vCPUs (AMD EPYC, Intel Xeon).", "r²SCAN relaxation, 127 runs (168 atoms): 129 to 1,223 s each on 16 vCPUs (AMD EPYC, Intel Xeon).", "HSE06 single point, 4 runs (168 atoms): 592 to 696 s each on 16 vCPUs (AMD EPYC, Intel Xeon)."]}